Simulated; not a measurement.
{"formula": "BaCaGa", "space_group": "I4mm", "property": "electric field gradients and quadrupole couplings", "method": {"name": "r²SCAN", "program": "dft", "known_error": "These runs use the DFT code's usual PAW data, as the ground state did."}, "notes": ["The gradients are for atoms at rest. Vzz is the tensor's principal value of largest size. A coupling is the size of eQVzz/h, for the isotope's tabulated quadrupole moment Q (Stone, IAEA, INDC(NDS)-0833, 2021).", "The gradients are those of the magnetic state, whose order, uneven filling of the orbitals or slight distortion can give a site a gradient or an asymmetry that the structure's symmetry forbids. Where it makes a site's atoms differ, the largest is given. An NQR line leaves out the hyperfine field of that order, which would split it."], "caution": "Some of these results are doubtful; see the notes after them.", "structure": {"cell": {"a": 3.884, "c": 14.42}, "sites": [["Ba", "2a", 0, 0, 0], ["Ca", "2a", 0, 0, 0.2572], ["Ga", "2a", 0, 0, 0.6508]], "relaxed_in": "r²SCAN", "starting_structure": "a calculated one from the Alexandria database"}, "values": {"sites": {"Ba": {"Vzz_1e21_V_per_m2": -5.47, "asymmetry": 0.11, "isotope": "137Ba", "quadrupole_coupling_size_MHz": 31.2, "highest_NQR_line_MHz": 15.6}, "Ca": {"Vzz_1e21_V_per_m2": 1.69, "asymmetry": 0.05, "isotope": "43Ca", "quadrupole_coupling_size_MHz": 1.67, "highest_NQR_line_MHz": 0.357}, "Ga": {"Vzz_1e21_V_per_m2": -4.46, "asymmetry": 0.01, "Vzz_axis": "along c", "isotope": "69Ga", "quadrupole_coupling_size_MHz": 18.4, "highest_NQR_line_MHz": 9.22}}}, "ground_state": {"method": "r²SCAN", "program": "dft", "energy_above_hull_meV_per_atom": null, "magnetic_order": "antiferromagnetic"}, "notes_on_the_results": {"notes": ["At Ba and Ca, a coarser mesh of k-points may change the gradient by up to a quarter, or by 0.04 × 10²¹ V/m² where it is small.", "The remaining notes are on the crystal's structure and ground state.", "Only some starts reach its moments, and DFT often gives such a metal moments that the real one lacks, so this one's may not be real.", "We don't give the energy above the hull, which is in doubt."]}, "run_times": {"this_property": ["r²SCAN single point with electric field gradients (6 atoms, 1,944 k-points, spin-polarised): 86 s on 16 vCPUs (Intel Xeon).", "r²SCAN single point with electric field gradients on a coarser k-mesh as a check (6 atoms, 864 k-points, spin-polarised): 1.8 min on 4 vCPUs (Intel Xeon).", "Together these used 30 vCPU-minutes."]}}